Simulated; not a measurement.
{"material": "amorphous SiO₂/largely crystalline HfO₂ with an oxide layer of 50% Gd and 50% Sc, at 3.6×10¹⁴ cations/cm²", "family": "thinner and thicker dipole layers between amorphous silica and largely crystalline hafnia", "design": {"dopant": "Gd", "codopant": "Sc", "share": 50, "cations": 4}, "added_cations_1e14_per_cm2": {"Gd": 1.81, "Sc": 1.81}, "method": "Learned potentials made this structure. NEP89 quenched the two films, and PET-MAD relaxed them, and then, with every mass set to 25 u, melted the middle of the stack at 5000 K, held it at 3200 K for 4.5 ps, cooled it to 1400 K in 9 ps and then to 100 K, and relaxed it. r²SCAN in VASP at 420 eV (PAW, Γ point, dipole correction) then relaxed it for up to 12 steps, towards 0.12 eV/Å. Atoms tagged 0 stayed where the potentials put them, and those tagged 2 moved as one body. A threshold shift is the vacuum step of a blank, which is the same stack with a layer of HfO₂, less this stack's. The learned potential is poor for open 4f shells, so it melted Y in place of Gd, and only the DFT relaxation tells the two apart. There Gd is trivalent, with its 4f electrons held in the core, so their levels are left out of the gap. Our DFT code has no PAW file of Eu, Gd or Yb with 4f in the core, so VASP calculated these cells. The undoped ones are our DFT code's. The blank's layer has as many cations as this one. What HSE06 adds to the blank is taken from a blank with eight. No cell was tested for whether bonds still join the silica to the hafnia.", "check_against_measurements": "At this dose the method failed its check. With La, Al and Y, mean shifts from the blank were 0.165 V off, where predicting no shift gives 0.166, though the three came out in the measured order. From the stack with no layer, which wasn't the check's zero, they were 0.05 V off. The measured values were interpolated or scaled from other doses, and the other elements and quantities are unchecked at this one. Measured with Gd alone, in other stacks: about −0.35 V from a cap of unknown dose, though +0.11 V without the gate's silicon overlayer (Caraveo-Frescas et al., Applied Physics Letters, 2012). Measured with Sc alone, in other stacks: −0.05 V for a whole film of its oxide, with fixed charge taken out (Adachi et al., ECS Transactions 11(4), 157, 2007).", "limits": "There is no silicon channel, gate metal or fixed charge, and the layer was put at the interface by hand. The potentials have no explicit long-range electrostatics. PET-MAD's energies favour large dipoles more than r²SCAN's do, so it probably exaggerates differences between layers. The slab's free faces can set its gap. The melt's height is fixed by an assumed volume for each oxide, which the added thickness mostly repeats.", "note": "This is one small glass. Its step scatters from glass to glass by 0.6 to 1.2 V, depending on the layer, so only the mean of many is a prediction. A state's shares are of its weight inside VASP's PAW spheres, and another division would give other shares.", "zero_of_the_shifts": "The blank only adds HfO₂ to HfO₂, which should shift nothing, yet its vacuum step lies 0.21 ± 0.05 V from that of the stack with no layer, for an unknown cause. So the zero of these shifts is unsure by about that much, and those from the blank were mostly more negative than the measured ones. This layer's mean shift is negative from the blank and positive from the stack with no layer, so the calculation doesn't show which way it moves a threshold.", "threshold_shift_of_all_cells_V": {"mean": -0.132, "standard_error": 0.083, "cells": 128, "mean_from_the_stack_with_no_layer": 0.081}, "r2SCAN": {"vacuum_step_hafnia_less_silica_eV": -1.294, "slab_gap_eV": 4.256, "highest_filled_state_shares": {"O": 0.95, "Si": 0.0, "Hf": 0.03, "Sc": 0.0, "Gd": 0.01}, "lowest_empty_state_shares": {"O": 0.14, "Si": 0.0, "Hf": 0.85, "Sc": 0.01, "Gd": 0.0}, "threshold_shift_V": 0.106, "largest_force_left_eV_per_angstrom": 0.207, "dopants": {"Gd": {"effective_coordination_number": 6.66, "oxygen_bond_angstrom": 2.338, "share_of_its_oxygens_on_Si": 0.5, "share_of_its_oxygens_on_Hf": 0.79}, "Sc": {"effective_coordination_number": 3.99, "oxygen_bond_angstrom": 2.023, "share_of_its_oxygens_on_Si": 0.78, "share_of_its_oxygens_on_Hf": 0.33}}, "Si_O_Si_bridges": 42, "oxygens_on_one_Si": 13, "O_O_bonds": 0}, "structure_from_the_learned_potentials": {"cell_angstrom": [10.5, 10.5, 28.0], "elements": "O O O O O O Si O O O O O Si Si O O Si O O Si O O Si Si O O O Si O Si Si O O O O O Si O O O Si O O Si Si Si O Si Si Si Si Si O O Si Si O O O O O Si O O Si O O O O O O O Hf O Hf Hf O Hf Hf Hf O Hf O O O O O O O Hf Hf O Hf Hf O O O O Hf O O O Hf O O O O Hf O O O O O Hf O O O Hf Hf Hf O Hf O O O Hf Hf O O O O O O O O O O Hf Hf O O O Hf O O O Sc Gd O Gd O Sc O O", "tags": "1101110100001111010000111111010101100110101000101111100111111001100000012111212122221221212121112122112121121112211121111222212211221222212111221111111111", "positions_angstrom": [[9.312, 3.216, 11.493], [0.232, 0.597, 12.921], [5.738, 10.232, 6.504], [0.723, 8.361, 14.474], [1.94, 7.225, 12.407], [3.863, 10.368, 10.92], [6.43, 6.566, 7.732], [9.896, 7.548, 11.932], [1.25, 0.537, 7.617], [0.655, 1.933, 5.496], [3.642, 8.702, 6.942], [6.142, 5.999, 9.254], [5.459, 2.795, 13.071], [4.73, 6.221, 10.079], [10.067, 1.328, 9.28], [5.106, 9.026, 12.791], [0.728, 7.141, 8.133], [4.584, 2.292, 10.268], [9.621, 7.134, 5.586], [8.644, 1.46, 8.471], [10.139, 5.967, 7.89], [3.02, 0.403, 5.824], [1.958, 7.427, 14.059], [9.149, 0.565, 13.261], [5.613, 6.781, 14.216], [0.577, 5.203, 11.491], [7.336, 7.662, 12.451], [9.773, 8.863, 15.064], [0.461, 9.756, 5.391], [5.757, 7.528, 12.743], [0.999, 1.764, 8.654], [1.951, 5.923, 14.77], [2.16, 6.698, 7.481], [0.94, 7.255, 9.778], [6.748, 3.008, 12.087], [4.944, 6.432, 7.018], [1.363, 0.512, 6.0], [7.758, 2.248, 9.626], [8.832, 9.626, 13.922], [7.773, 0.113, 8.245], [3.768, 1.02, 9.801], [8.379, 9.39, 6.074], [4.204, 3.798, 12.704], [7.14, 9.61, 7.132], [4.124, 10.233, 6.881], [3.674, 7.267, 7.653], [5.05, 1.212, 12.965], [10.28, 2.947, 6.481], [0.749, 6.858, 11.344], [8.726, 7.041, 12.951], [1.679, 1.099, 13.405], [7.964, 2.322, 11.248], [8.282, 0.856, 11.91], [0.056, 8.493, 7.538], [9.87, 8.713, 6.085], [4.246, 10.372, 12.516], [8.756, 1.705, 14.355], [3.271, 8.167, 14.612], [3.695, 5.015, 10.084], [9.027, 7.261, 14.552], [7.898, 4.505, 15.63], [9.252, 5.818, 6.534], [8.962, 2.128, 7.019], [5.063, 6.679, 11.583], [9.913, 4.424, 12.347], [9.746, 4.379, 5.89], [3.961, 7.389, 9.248], [6.796, 8.162, 7.795], [7.65, 5.815, 6.94], [4.055, 0.388, 8.375], [0.745, 3.134, 7.797], [2.219, 1.791, 9.717], [5.241, 6.807, 21.079], [1.814, 4.331, 18.56], [4.925, 8.097, 15.63], [6.838, 8.085, 18.416], [5.24, 2.923, 22.552], [8.856, 0.368, 17.192], [3.49, 4.219, 22.182], [3.463, 8.062, 18.516], [1.741, 2.924, 22.554], [6.992, 9.47, 22.18], [10.491, 0.44, 20.794], [6.99, 2.969, 20.598], [8.772, 1.787, 18.973], [5.243, 8.175, 22.55], [5.24, 0.116, 22.604], [7.214, 1.779, 16.87], [3.489, 2.968, 20.597], [1.873, 5.666, 16.978], [3.491, 9.47, 22.18], [8.741, 7.288, 18.827], [6.988, 4.219, 22.182], [10.464, 3.331, 18.467], [3.595, 1.295, 16.991], [8.662, 4.346, 18.374], [3.491, 0.441, 20.79], [6.591, 6.958, 16.726], [8.739, 6.806, 21.08], [10.494, 8.22, 20.593], [1.689, 1.82, 18.671], [0.375, 7.042, 16.889], [10.491, 9.467, 22.181], [0.058, 3.92, 13.775], [3.492, 5.692, 20.793], [8.97, 8.706, 16.591], [5.51, 4.041, 17.628], [1.74, 6.805, 21.078], [8.7, 5.42, 12.737], [5.62, 9.944, 15.4], [5.283, 1.803, 18.916], [8.741, 8.174, 22.551], [8.74, 0.116, 22.609], [7.096, 3.049, 18.49], [10.183, 2.056, 16.858], [3.592, 6.848, 16.918], [10.492, 2.967, 20.6], [5.54, 0.519, 17.036], [9.424, 3.275, 15.318], [1.495, 0.633, 16.923], [3.114, 4.018, 16.4], [5.242, 1.556, 21.079], [3.492, 8.219, 20.595], [1.74, 5.365, 22.605], [5.24, 5.365, 22.606], [3.524, 2.99, 18.176], [1.741, 1.556, 21.081], [8.742, 2.925, 22.554], [10.444, 10.322, 15.767], [5.231, 7.06, 19.08], [8.737, 5.365, 22.608], [6.989, 5.692, 20.792], [1.732, 7.017, 18.972], [6.994, 8.22, 20.594], [1.74, 8.174, 22.549], [6.993, 0.444, 20.792], [1.742, 0.115, 22.607], [0.117, 8.316, 18.402], [10.49, 4.219, 22.184], [4.926, 9.127, 17.648], [10.343, 10.273, 18.337], [7.182, 10.025, 18.05], [8.743, 1.557, 21.083], [10.488, 5.692, 20.794], [5.634, 3.251, 14.626], [0.095, 4.506, 16.572], [3.176, 3.431, 10.997], [2.497, 3.785, 14.278], [2.077, 9.352, 17.728], [8.839, 6.241, 16.65], [1.746, 1.672, 14.966], [5.907, 4.796, 15.785], [2.064, 2.418, 12.53], [2.793, 10.428, 13.249]]}, "structure_after_r2SCAN": {"cell_angstrom": [10.5, 10.5, 28.0], "elements": "O O O O O O Si O O O O O Si Si O O Si O O Si O O Si Si O O O Si O Si Si O O O O O Si O O O Si O O Si Si Si O Si Si Si Si Si O O Si Si O O O O O Si O O Si O O O O O O O Hf O Hf Hf O Hf Hf Hf O Hf O O O O O O O Hf Hf O Hf Hf O O O O Hf O O O Hf O O O O Hf O O O O O Hf O O O Hf Hf Hf O Hf O O O Hf Hf O O O O O O O O O O Hf Hf O O O Hf O O O Sc Gd O Gd O Sc O O", "tags": "1101110100001111010000111111010101100110101000101111100111111001100000012111212122221221212121112122112121121112211121111222212211221222212111221111111111", "positions_angstrom": [[9.29, 3.377, 11.396], [0.225, 0.722, 12.835], [5.738, 10.232, 6.504], [0.724, 8.564, 14.344], [1.968, 7.418, 12.318], [3.922, 10.39, 10.893], [6.43, 6.566, 7.732], [9.902, 7.706, 11.86], [1.25, 0.537, 7.617], [0.655, 1.933, 5.496], [3.642, 8.702, 6.942], [6.142, 5.999, 9.254], [5.456, 2.902, 12.999], [4.733, 6.23, 10.066], [10.065, 1.331, 9.284], [5.113, 9.104, 12.792], [0.728, 7.141, 8.133], [4.597, 2.326, 10.215], [9.621, 7.134, 5.586], [8.644, 1.46, 8.471], [10.139, 5.967, 7.89], [3.02, 0.403, 5.824], [1.977, 7.647, 13.962], [9.143, 0.738, 13.184], [5.581, 6.874, 14.164], [0.586, 5.357, 11.452], [7.322, 7.776, 12.385], [9.796, 9.071, 14.967], [0.461, 9.756, 5.391], [5.751, 7.603, 12.686], [0.999, 1.764, 8.654], [1.954, 6.148, 14.665], [2.16, 6.698, 7.481], [0.959, 7.35, 9.74], [6.736, 3.139, 12.011], [4.944, 6.432, 7.018], [1.363, 0.512, 6.0], [7.756, 2.324, 9.557], [8.8, 9.815, 13.863], [7.773, 0.113, 8.245], [3.791, 1.037, 9.782], [8.379, 9.39, 6.074], [4.195, 3.879, 12.602], [7.14, 9.61, 7.132], [4.124, 10.233, 6.881], [3.674, 7.267, 7.653], [5.069, 1.312, 12.901], [10.28, 2.947, 6.481], [0.763, 7.007, 11.301], [8.734, 7.194, 12.874], [1.669, 1.238, 13.31], [7.951, 2.46, 11.17], [8.275, 1.004, 11.837], [0.056, 8.493, 7.538], [9.87, 8.713, 6.085], [4.266, 10.464, 12.487], [8.791, 1.906, 14.263], [3.291, 8.378, 14.522], [3.691, 5.04, 10.022], [9.039, 7.458, 14.463], [7.883, 4.702, 15.512], [9.252, 5.818, 6.534], [8.962, 2.128, 7.019], [5.053, 6.717, 11.564], [9.907, 4.567, 12.263], [9.746, 4.379, 5.89], [3.961, 7.389, 9.248], [6.796, 8.162, 7.795], [7.65, 5.815, 6.94], [4.055, 0.388, 8.375], [0.745, 3.134, 7.797], [2.23, 1.773, 9.697], [5.3, 7.134, 20.888], [1.863, 4.604, 18.405], [4.967, 8.339, 15.511], [6.895, 8.391, 18.25], [5.299, 3.25, 22.361], [8.896, 0.63, 17.048], [3.55, 4.546, 21.991], [3.512, 8.332, 18.343], [1.8, 3.25, 22.363], [7.051, 9.797, 21.988], [10.55, 0.767, 20.602], [7.05, 3.296, 20.406], [8.811, 2.055, 18.8], [5.302, 8.502, 22.359], [5.3, 0.442, 22.413], [7.271, 2.042, 16.699], [3.548, 3.295, 20.406], [1.912, 5.926, 16.834], [3.55, 9.796, 21.988], [8.781, 7.564, 18.693], [7.048, 4.546, 21.991], [10.536, 3.589, 18.298], [3.631, 1.555, 16.866], [8.723, 4.584, 18.193], [3.55, 0.768, 20.599], [6.621, 7.28, 16.573], [8.798, 7.132, 20.889], [10.553, 8.547, 20.402], [1.725, 2.101, 18.519], [0.413, 7.28, 16.756], [10.55, 9.794, 21.99], [0.058, 4.063, 13.684], [3.551, 6.019, 20.602], [9.01, 8.94, 16.504], [5.554, 4.316, 17.495], [1.799, 7.132, 20.886], [8.707, 5.574, 12.669], [5.647, 10.188, 15.255], [5.348, 2.088, 18.742], [8.8, 8.501, 22.36], [8.799, 0.443, 22.418], [7.144, 3.314, 18.31], [10.232, 2.286, 16.71], [3.636, 7.1, 16.78], [10.551, 3.294, 20.409], [5.573, 0.794, 16.853], [9.415, 3.487, 15.224], [1.525, 0.878, 16.795], [3.175, 4.272, 16.269], [5.301, 1.883, 20.888], [3.551, 8.545, 20.404], [1.8, 5.692, 22.414], [5.299, 5.692, 22.415], [3.579, 3.259, 18.019], [1.8, 1.882, 20.89], [8.801, 3.252, 22.364], [10.484, 10.531, 15.644], [5.286, 7.376, 18.901], [8.796, 5.692, 22.417], [7.048, 6.018, 20.601], [1.788, 7.305, 18.805], [7.053, 8.547, 20.403], [1.799, 8.501, 22.358], [7.052, 0.77, 20.601], [1.801, 0.442, 22.416], [0.17, 8.598, 18.235], [10.549, 4.546, 21.993], [4.944, 9.43, 17.49], [10.382, 10.543, 18.191], [7.208, 10.314, 17.868], [8.802, 1.884, 20.892], [10.548, 6.018, 20.603], [5.624, 3.385, 14.545], [0.159, 4.721, 16.41], [3.148, 3.454, 10.903], [2.489, 3.982, 14.158], [2.096, 9.595, 17.555], [8.857, 6.449, 16.556], [1.781, 1.838, 14.855], [5.884, 5.025, 15.613], [2.016, 2.547, 12.417], [2.789, 10.572, 13.164]]}, "run_times": ["melt and quench of 2 cells with the learned potential PET-MAD, 64 runs (154 atoms): 2,725 to 5,747 s each on 4 vCPUs (AMD EPYC, Intel Xeon).", "r²SCAN relaxation in VASP, 128 runs (154 atoms): 889 to 4,118 s each on 16 vCPUs (AMD EPYC, Intel Xeon).", "HSE06 single point in VASP, 4 runs (154 atoms): 1,072 to 1,148 s each on 16 vCPUs (AMD EPYC, Intel Xeon)."]}